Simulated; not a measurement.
{"series": "RuO(CH2CHCHCH2)* → Ru(CH2CHCHCH2)* + O* on Ru(10-15)", "what_changes": "the layer that covers the face", "about": "These values are gathered from the members' own records, and the series may have further members that aren't given here. A pair of members is compared in the methods that have both. The methods disagree on it if two put it in opposite orders, each by more than any stated margin, and it's otherwise too close to tell if one is within that margin. Signs are counted likewise. A percentage is null where the mean size is within the margin. Agreement between methods doesn't show that they're right.", "quantities": [{"quantity": "the top above the reactants, in eV", "methods_and_checks": ["Plane-wave PAW DFT. rev-vdW-DF2 made the structures and vibrations, from starts that learned potentials proposed, and r²SCAN+rVV10, optB88-vdW and RPBE are single points on those structures. optB88-vdW is close kin to rev-vdW-DF2, so their agreement shows little. RPBE has no dispersion, so it binds large fragments too weakly, to the slab and to each other. A star marks what is adsorbed. Energies are electronic, with no zero-point energy unless they say so. PET-MAD ran with D3 dispersion. A covered cell keeps its whole layer, and no barrier to getting through that is counted. Against 15 barriers of small molecules on Ru, Rh, Ir and NiAl, derived from measurements (three are those of functionals that match molecular beams, one of them RPBE), the mean absolute error was 0.41 eV (46% of the mean size) in rev-vdW-DF2, 0.50 (55%) in r²SCAN+rVV10, 0.35 (39%) in optB88-vdW and 0.16 (18%) in RPBE. On average rev-vdW-DF2 put the 7 from the gas 0.56 eV (77%) too low, the 5 splittings on the surface 0.29 eV (31%) too low and the 3 recombinations 0.28 eV (22%) too high. In rev-vdW-DF2, 29 differences between them of over 0.2 eV (0.87 on average) were 58% off, and 86% had the right sign. So rev-vdW-DF2 missed our pass mark (0.2 eV and 25%, with differences under 50% off and 85% right in sign). RPBE met it. Trends between faces are barely tested. No measured case had a halogen, a precursor or a large ligand, or was on Mo or a silicide. That check is of clean faces. Among spectators only two values were checked, water's binding among O on Ru and CO's barrier to burning among O on Rh (with 0.44 of a layer, against the measured 0.5), and the mean absolute error was 0.18 eV (20% of the mean size) in rev-vdW-DF2, 0.33 (37%) in r²SCAN+rVV10, 0.18 (21%) in optB88-vdW and 0.27 (30%) in RPBE. These are too few for a pass."], "members": [{"member": "none", "rev-vdW-DF2": 0.27, "r²SCAN+rVV10": 0.31, "optB88-vdW": 0.26, "RPBE": 0.38}, {"member": "O*, 12 in the cell, or 8.9 a nm²", "note": "Its own record lists doubts. ", "rev-vdW-DF2": 1.25, "r²SCAN+rVV10": 1.41, "optB88-vdW": 1.24, "RPBE": 1.16}], "agreement": {"margin": 0.05, "all methods but RPBE": {"on_each_member's_sign": {"agree": 2, "disagree": 0}, "on_each_pair's_order": {"agree": 1, "disagree": 0}}, "all methods": {"on_each_member's_sign": {"agree": 2, "disagree": 0}, "on_each_pair's_order": {"agree": 1, "disagree": 0}}, "r²SCAN+rVV10 against rev-vdW-DF2": {"on_each_member's_sign": {"agree": 2, "disagree": 0}, "on_each_pair's_order": {"agree": 1, "disagree": 0}, "mean_difference": 0.1, "mean_absolute_difference_as_percent_of_the_mean_size": 13.2, "mean_absolute_difference_in_changes_between_members_as_percent_of_their_mean_size": 12.2}, "optB88-vdW against rev-vdW-DF2": {"on_each_member's_sign": {"agree": 2, "disagree": 0}, "on_each_pair's_order": {"agree": 1, "disagree": 0}, "mean_difference": -0.01, "mean_absolute_difference_as_percent_of_the_mean_size": 1.3, "mean_absolute_difference_in_changes_between_members_as_percent_of_their_mean_size": 0.0}, "RPBE against rev-vdW-DF2": {"on_each_member's_sign": {"agree": 2, "disagree": 0}, "on_each_pair's_order": {"agree": 1, "disagree": 0}, "mean_difference": 0.01, "mean_absolute_difference_as_percent_of_the_mean_size": 13.2, "mean_absolute_difference_in_changes_between_members_as_percent_of_their_mean_size": 20.4}}}]}